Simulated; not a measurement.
{"formula": "TiAl3", "space_group": "Pm-3m", "property": "surface energy and work function", "of": {"face": "(1 1 1)", "termination": "TiAl3, with TiAl3 at 2.28 Å beneath it as cut"}, "method": {"name": "r²SCAN on a slab", "program": "dft", "known_error": "In our r²SCAN tests, work functions were 0.2 eV too low on average and up to 0.7 (37 faces of 16 crystals), and five elements' mean surface energies within 21% of measurement; compounds' are untested."}, "notes": ["The surface stress is rough: in our test on one face of a metal, it went from 0.8 to 1.9 N/m with the mesh and the thickness.", "The cut breaks 22.1 Al–Al (2.80 Å) and 22.1 Ti–Al (2.80 Å) bonds per nm², for the two new faces together.", "The slab is bare and stoichiometric. A learned potential (PET-OMat) chose its cut and starting positions, from which r²SCAN relaxed it. A reconstruction may have been missed, and no other thickness was tried."], "caution": "The crystal's structure or ground state is in some doubt; see the notes after the results.", "values": {"surface_energy_J_per_m2": 1.07, "work_function_eV": 4.42, "tensile_surface_stress_averaged_over_directions_N_per_m": 3.0, "outer_atoms_move_out_from_slab_middle_A": {"Ti": -0.14, "Al": 0.18}}, "structure": {"cell": {"a": 3.956}, "sites": [["Ti", "1a", 0, 0, 0], ["Al", "3c", 0, 0.5, 0.5]], "relaxed_in": "r²SCAN", "starting_structure": "a calculated one from the Materials Cloud three-dimensional crystals database, as copied in the data set Massive Atomic Diversity", "slab": {"atoms": 28, "thickness_A": 16.0, "surface_cell": {"a": 5.59, "b": 5.59, "gamma": 60.0}}}, "ground_state": {"method": "r²SCAN", "program": "dft", "energy_above_hull_meV_per_atom": 33, "magnetic_order": "none"}, "notes_on_the_results": {"notes": ["The remaining notes are on the crystal's structure and ground state.", "The crystal lies 33 meV per atom above another structure of this formula, in space group I4/mmm."]}, "run_times": {"this_property": ["The learned potential PET-OMat, first guess at the structure, which DFT may not use (4 atoms): 7 s on 4 vCPUs (AMD EPYC).", "The learned potential PET-OMat, screening and relaxations of candidate slabs, 3 runs (at most 112 atoms): from 24 s (1 face) to 99 s (8 faces) on 16 vCPUs (AMD EPYC), summing to 2.6 min.", "r²SCAN relaxation in a fixed cell, 5 runs (cell with vacuum): from 11 s (28 atoms, 49 k-points, 5 steps) to 31 s (48 atoms, 35 k-points, 6 steps) on 16 vCPUs (AMD EPYC), summing to 88 s.", "r²SCAN single point, 4 runs (cell with vacuum): from 9 s (28 atoms, 100 k-points) to 34 s (48 atoms, 70 k-points) on 16 vCPUs (AMD EPYC), summing to 97 s.", "r²SCAN single point, 5 runs: from 8 s (4 atoms, 3,332 k-points) to 21 s (4 atoms, 2,900 k-points) on 4 vCPUs (AMD EPYC), summing to 72 s.", "Together these used 96 vCPU-minutes.", "These runs were for 5 cuts of its faces together."]}}